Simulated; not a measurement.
{"formula": "K2AgSb", "space_group": "Cmcm", "property": "point defect", "of": {"defect": "Sr on Ag's site"}, "method": {"name": "r²SCAN+rVV10 supercell at one k-point, searched from several starting structures in PBEsol, corrected for its size, and set against HSE06's band edges", "program": "VASP 6.6.1, with our DFT code for the band edges and the permittivity, and pydefect 0.10.1 for the correction"}, "notes": ["Charges from +1 to −1 were calculated, in a supercell of 48 atoms whose images lie 10.4 Å apart. There, at one mean-value k-point, away from Γ, VASP relaxed 13 defect structures with PBEsol, and then, with r²SCAN+rVV10, the best at each charge that the defect held. A relaxation stops, often at its first step in the second functional, once it is predicted to gain under 4 meV more in the first or 8 meV in the second, and that gain is counted. One that runs out of steps may have up to 50 meV left. The size correction (after Kumagai and Oba) uses a static permittivity of 7.6 to 12.8 by axis.", "Only the nearest neighbours are listed, so longer bonds may be left out.", "The remaining notes are on the crystal's structure and ground state.", "The gap in r²SCAN+rVV10 is typically 20 to 30% too narrow, by our tests."], "caution": "Some of these results are doubtful; see the notes after them.", "structure": {"cell": {"a": 10.384, "b": 8.283, "c": 6.199}, "sites": [["K", "8g", 0.1719, 0.3526, 0.25], ["Ag", "4a", 0, 0, 0], ["Sb", "4c", 0, 0.7338, 0.25]], "relaxed_in": "r²SCAN+rVV10", "starting_structure": "a measured one from the Crystallography Open Database"}, "values": {"host_band_gap_eV": 1.7, "stable_charges": [1, 0], "further_charges_may_be_stable": true, "transition_levels": [{"charges": "+1/0", "above_valence_band_eV": null, "below_conduction_band_eV": null}], "formation_energy_with_fermi_level_at_valence_band_top_eV": {"+1": 0.64, "0": null, "-1": 3.97}, "formation_energy_with_fermi_level_in_mid_gap_eV": 1.48, "growth_for_these_energies": {"favours_the_defect": "most", "chemical_potentials_from_elements_at_0_K_eV": {"Sr": -1.32, "Ag": 0.0}, "in_equilibrium_with": ["elemental Ag", "solid K₃Sb from the Materials Project", "solid KSrSb from our own calculations"]}, "unpaired_electrons": {"+1": 0, "0": 1}}, "ground_state": {"method": "r²SCAN+rVV10", "program": "our DFT code", "energy_above_hull_meV_per_atom": 0, "magnetic_order": "none"}, "notes_on_the_results": {"notes": ["Aligned by the mean electrostatic potential, HSE06's valence-band top lies 0.21 eV below r²SCAN+rVV10's, and its conduction-band bottom 0.11 eV above r²SCAN+rVV10's, whose gap is 1.38 eV with the supercell's settings. These values leave out spin–orbit coupling, which narrows the ground state's gap by 0.03 eV. Unless it is said below, a deep level stays put while those edges move, so its depth changes by that edge's shift.", "It isn't known whether the defect can turn negative.", "At a charge of +1, it has 2 Sb at 3.10 Å, 2 Ag at 3.21 to 3.45 Å and 3 K at 3.49 to 3.66 Å, where Ag had 2 Sb at 2.70 Å, 2 Ag at 3.10 Å and 1 K at 3.76 Å, and lies 1.1 Å off the site. At a charge of 0 the defect has the localised electron. 26% of its orbital is on one Sr, with 13% in all on two Sb nearby. The Sr's 2 bonds to Sb, of 3.10 Å, hardly change. The angle between those two bonds opens from 138° to 180°.", "At a charge of −1 it or the atoms near it can rearrange, but the best such structure that was found misses being stable by 0.37 eV where it comes nearest: it has 2 Sb at 3.11 Å and 2 Ag at 3.22 Å, where Ag had 2 Sb at 2.70 Å and 2 Ag at 3.10 Å.", "The following capture's numbers are only for information, and aren't settled, since the energy of one of its two charges isn't. At a charge of 0 the defect can capture a hole from the valence-band top, which frees 1.27 eV. The atoms then move, by 12.8 amu^½ Å in mass-weighted distance, and give 0.37 eV to phonons, so the emission peaks at 0.91 eV. Of that relaxation, 0.12 eV is the correction for the cell's size, mostly for the ions' polarisation beyond it. The motion and its forces are only those within the cell. By the forces that set off that motion, the phonons' mean energy is 8 meV, and so the Huang–Rhys factor is 46. That makes the band 0.13 eV wide at half its height in the cold, and 0.32 eV at 300 K. The two states' parabolas cross 0.56 eV up, which is the classical barrier to capture without light. Any error in HSE06's gap passes into these energies.", "At a charge of 0 the electron is loosely trapped. In our tests such ones came out up to 1.1 eV deeper than in HSE06, so that charge's energy and levels aren't settled.", "These numbers aren't settled, and are only for information. With the Fermi level at the valence-band top, the formation energy came out at 1.91 eV at a charge of 0. A localised carrier's energy is from an orbital of the distorted cell without it, and moves with its band edge from r²SCAN to HSE06. Counted from the valence-band top, the runs put the level (+1/0) at 1.27 eV.", "The remaining notes are on the crystal's structure and ground state.", "The crystal's relaxation began in space group C222_1 with 8 atoms in the primitive cell, and ended within 0.03 Å of the higher symmetry of space group Cmcm."], "on_the_method": {"known_error": "Twenty donors' levels were 0.15 eV from measured ones on average, but the seven deeper than 0.1 eV were 0.4 off and the worst 1.4; formation energies were 0.5 eV off for Schottky and Frenkel pairs, nearly all in halides, and a like calculation of neutral oxygen vacancies was 0.8 eV off."}}, "run_times": {"this_property": ["Our DFT code, r²SCAN single point, 2 runs (8 atoms): 9 s (36 k-points) and 12 s (144 k-points) on 4 vCPUs (AMD EPYC).", "Our DFT code, r²SCAN single point with band energies, 2 runs (8 atoms, 36 k-points): 9 s (bands at 32 k-points) and 15 s (bands at 67 k-points) on 4 vCPUs (AMD EPYC).", "Our DFT code, HSE06 single point with band energies (8 atoms, 64 k-points, bands at 2 k-points): 79 s on 16 vCPUs (AMD EPYC).", "Our DFT code, r²SCAN single point with band energies (8 atoms, 105 k-points, bands at 4 k-points): 13 s on 4 vCPUs (AMD EPYC).", "Our DFT code, r²SCAN DFPT Γ-point phonons, permittivity and Born charges with their ground state (8 atoms, 72 k-points, 252-point k-mesh for the density and further k-points of its own for the field's response): 79 s on 16 vCPUs (AMD EPYC).", "pydefect, finite-size charge corrections, 17 runs: 2 to 4 s each on 4 vCPUs, summing to 46 s.", "Its runs, timed or not, include those on the perfect crystal, and any on an element, but not those behind its hull of competing phases."]}}